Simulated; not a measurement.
{"formula": "TaMnAl2", "space_group": "P4mm", "property": "relaxed structure and formation energy", "method": {"name": "r²SCAN", "program": "dft", "known_error": "On alloys and other crystals with few anions or none in our tests, it missed measured formation enthalpies by 0.05 eV per atom and volumes by 1.5% on average. Its competing phases and elements may have used any of our builds. Put on one zero, their energies agreed within 0.13 meV per atom in nine of ten, but about one magnetic run in fifty ended in another state."}, "notes": ["A learned potential took the relaxation's first steps, and DFT finished it. No distortion of lower symmetry was looked for, except any that an order of spins or orbitals brings, so the crystal may be unstable against one.", "The values with spin–orbit coupling rest on a further run, with no atom moved. All the others leave it out.", "The hull is built from a list of measured and predicted phases of these elements, in the same method. Most of those were relaxed by a learned potential and then loosely by DFT, which in a few left the potential's cell as it was.", "In our tests the cohesive energies of 22 transition metals missed by 0.4 eV per atom on average, and a compound carries its elements' errors in proportion.", "The states at the Fermi level are averaged over about 0.1 eV.", "A label such as Al1 counts that element's sites, in the structure's order.", "The formation energy is relative to bcc Ta, antiferromagnetic δ-Mn (lower in r²SCAN than its usual form) and fcc Al.", "Our list of phases has no other structure of this formula, so none was compared."], "values": {"formation_energy_eV_per_atom": -0.159, "energy_above_hull_meV_per_atom": 196, "cohesive_energy_eV_per_atom": 4.75, "band_gap_eV": 0.0, "states_at_fermi_level_per_eV_per_atom": 0.46, "unenhanced_sommerfeld_coefficient_mJ_per_K2_per_mol_of_atoms": 1.08, "density_g_per_cm3": 8.35, "volume_Å3_per_atom": 14.42, "magnetic_order": "none", "formation_energy_with_spin_orbit_eV_per_atom": -0.163, "band_gap_with_spin_orbit_eV": 0.0, "states_at_fermi_level_with_spin_orbit_per_eV_per_atom": 0.44, "dimensions_of_bonding": 3, "is_polar": true, "nearest_neighbours_Å": {"Mn–Al": 2.55, "Ta–Mn": 2.59, "Al–Al": 2.71}, "neighbours": {"Ta": "4 Mn at 2.59 Å, 5 Al (1 at 2.74 and 4 at 2.79 Å) and 4 Ta at 3.08 Å", "Mn": "6 Al (4 at 2.55, 1 at 2.95 and 1 at 3.15 Å), 4 Ta at 2.59 Å and 4 Mn at 3.08 Å", "Al1": "4 Mn at 2.55 Å, 4 Al at 2.71 Å and 1 Ta at 2.74 Å", "Al2": "8 Al (4 at 2.71 and 4 at 3.08 Å), 4 Ta at 2.79 Å and 2 Mn at 2.95 and 3.15 Å"}, "lowest_mixture_of_other_formulas": [{"formula": "Ta2MnAl3", "space_group": "R-3m", "share_of_atoms": 0.75, "formation_energy_eV_per_atom": -0.365, "structure_is_from": "Alexandria"}, {"formula": "MnAl", "space_group": "P4/mmm", "share_of_atoms": 0.25, "formation_energy_eV_per_atom": -0.324, "structure_is_from": "the Materials Project"}], "energy_above_that_mixture_meV_per_atom": 196}, "structure": {"cell": {"a": 3.076, "c": 6.094}, "sites": [["Ta", "1a", 0, 0, 0], ["Mn", "1b", 0.5, 0.5, 0.2312], ["Al", "1a", 0, 0, 0.4503], ["Al", "1b", 0.5, 0.5, 0.7146]], "relaxed_in": "r²SCAN", "before_relaxation": {"source": "a calculated one from the Alexandria database", "space_group": "P4mm", "cell": {"a": 3.096, "c": 6.133}, "sites": [["Ta", "1a", 0, 0, 0], ["Mn", "1b", 0.5, 0.5, 0.2321], ["Al", "1a", 0, 0, 0.4501], ["Al", "1b", 0.5, 0.5, 0.7149]]}}, "notes_on_the_results": {"notes": ["This is the lowest state found from 12 collinear starts. With the two compared states relaxed and with the full k-points, this state lies 135 meV per Mn below parallel spins."]}, "run_times": {"relaxation_and_ground_state": ["The learned potential PET-OMat, first guess at the structure, which DFT may not use (4 atoms): 11 s on 4 vCPUs (AMD EPYC).", "r²SCAN single point, 14 runs: from 7 s (4 atoms, 512 k-points, light settings) to 46 s (16 atoms, 128 k-points, spin-polarised, light settings) on 4 vCPUs (Intel Xeon), summing to 5.3 min.", "r²SCAN relaxation, 3 runs (4 atoms): from 16 s (648 k-points, 6 steps) to 22 s (640 k-points, spin-polarised, 6 steps) on 4 vCPUs (Intel Xeon), summing to 57 s.", "r²SCAN relaxation, 4 runs: from 14 s (8 atoms, 256 k-points, spin-polarised, 9 steps) to 34 s (4 atoms, 3,468 k-points, spin-polarised, 6 steps) on 16 vCPUs, summing to 98 s.", "r²SCAN single point, 2 runs (4 atoms, spin-polarised, light settings): 27 s (486 k-points) and 27 s (512 k-points) on 4 vCPUs (Intel Xeon).", "r²SCAN single point with band energies (4 atoms, 810 k-points, bands at 325 k-points): 13 s on 4 vCPUs (Intel Xeon).", "r²SCAN single point with density of states (4 atoms, 2,744 k-points): 24 s on 4 vCPUs (Intel Xeon).", "r²SCAN+SOC single point with density of states (4 atoms, 2,744 k-points): 23 s on 16 vCPUs (Intel Xeon).", "Together these used 64 vCPU-minutes."]}}